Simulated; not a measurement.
{"formula": "TaC", "space_group": "Fm-3m", "property": "dilute substitutional solute", "of": {"solute": "Zr", "on_the_site_of": "Ta"}, "method": {"name": "r²SCAN supercell, relaxed in a fixed cell and corrected for its strain", "program": "dft", "known_error": "In pure non-magnetic metals, plain r²SCAN missed 22 measured heats of solution by 0.13 eV on average and up to 0.5, 32 changes of volume by 0.6 Å³ and up to 3.8, with transition metals' the worst, and 18 bindings with a vacancy by 0.07 eV and up to 0.2, and all three heats at saturation were 0.3 to 0.7 eV too high; no compound was checked."}, "notes": ["One atom of Zr took the place of one of Ta in a supercell of 54 atoms that repeats every 9.5 Å, and the atoms were relaxed in the fixed cell.", "No site between the atoms was calculated. Each relaxation kept its starting symmetry, so a lower form with less would have been missed. Zero-point motion and the entropy of vibrations are left out.", "The values leave out spin–orbit coupling."], "values": {"replaces": "Ta", "heat_of_solution_from_its_element_eV": -2.16, "chemical_potential_of_the_replaced_atom_for_that_heat_from_its_element_eV": -1.38, "heat_of_solution_at_saturation_eV": 0.05, "change_of_volume_Å3_per_solute_atom": 3.2, "strongest_binding_with_a_neighbouring_vacancy_that_is_not_rare_at_that_chemical_potential_eV": -0.04, "that_vacancy_is_of": "C"}, "structure": {"cell": {"a": 4.462}, "sites": [["Ta", "4a", 0, 0, 0], ["C", "4b", 0.5, 0.5, 0.5]], "relaxed_in": "r²SCAN", "starting_structure": "a measured one from the Crystallography Open Database"}, "ground_state": {"method": "r²SCAN", "program": "dft", "energy_above_hull_meV_per_atom": 0, "magnetic_order": "none"}, "notes_on_the_results": {"notes": ["Its heat of solution on Ta is −2.16 eV, counted from ω-Zr (space group P6/mmm, lower in r²SCAN than its usual form), so dissolving it gives off heat. That is for the growth of the host that favours the solute most, with a chemical potential, counted from the element at 0 K, of −1.38 eV for Ta, in equilibrium with elemental C. At saturation the heat on Ta is 0.05 eV, with chemical potentials, counted from the elements at 0 K, of −1.86 eV for Zr and −1.02 eV for Ta, in equilibrium with solid ZrTaC₂ from the Materials Project. The higher that is, the less dissolves there. The other elements' sites weren't calculated, and may be cheaper.", "Relaxing moves the nearest atoms: 6 C by 0.04 Å outwards on average. By the cell's stress and the host's bulk modulus, each atom of Zr would swell the crystal by 3.2 Å³, or 29% of a mean atom's volume. For the fixed cell's strain, 0.01 eV has been taken off its energy there. The Zr has next to no moment.", "Its binding energy with a vacancy of C at 2.23 Å is −0.04 eV, so they repel. There the Zr, which is on Ta, hardly moves towards the empty site or away. With other neighbours it is −0.21 eV for Ta at 3.16 Å. Each is counted from the solute and the vacancy in cells of their own, with every cell corrected for its strain. A lone vacancy takes 0.65 eV on C and 1.86 eV on Ta, in the growth for which the heat of solution is given. A kind that takes over 0.3 eV more than the cheapest is rare, and its binding doesn't count."]}, "run_times": {"this_property": ["Choice of a supercell: 5 s on 16 vCPUs (Intel Xeon).", "r²SCAN single point, 3 runs (2 atoms, 18×18×18 k-mesh): 5 to 10 s each on 4 vCPUs (Intel Xeon), summing to 22 s.", "r²SCAN single point, 14 runs: from 12 s (54 atoms, 3×3×3 k-mesh, spin-polarised) to 81 s (53 atoms, 6×6×6 k-mesh) on 16 vCPUs, summing to 7.8 min.", "r²SCAN relaxation in a fixed cell, 10 runs (3×3×3 k-mesh): from 7 s (54 atoms, 5 steps) to 30 s (53 atoms, 7 steps) on 16 vCPUs, summing to 2.8 min.", "Together these used 2.9 vCPU-hours.", "Its runs, timed or not, include those on the perfect crystal, but not any shared ones behind its elements' energies and its competing phases."]}}